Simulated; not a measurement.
{"formula": "TaSbF10", "space_group": "P-1", "property": "Mössbauer parameters", "of": {"nucleus": "121Sb"}, "method": {"name": "r²SCAN+rVV10", "program": "dft", "known_error": "In our tests its isomer shifts missed 16 measured ones by 0.5 mm/s on average, and its quadrupole couplings missed 83 measured ones of various elements, three of them Sb's, by 10% in the median."}, "notes": ["The parameters are for atoms at rest. Velocities are for the γ ray of 37.13 keV. The coupling is eQVzz, for the ground level's tabulated quadrupole moment Q of −543 mb (Stone, IAEA, INDC(NDS)-0833, 2021).", "The isomer shift is against InSb, from the density at the nucleus by a straight line that is fitted to the measured shifts of 16 sites. In our tests that line put InSb itself at +0.47 mm/s, and not at zero. How well it ranks similar crystals hasn't been tested.", "Spin–orbit coupling is left out, which can move the gradients at and beside Ta and Sb. In our tests it moved some heavy elements' by next to nothing, and Bi's in Bi₂Se₃ by over half.", "The remaining notes are on the crystal's structure and ground state.", "The gap of a halide in r²SCAN+rVV10 is typically 25 to 35% too narrow, by our tests."], "caution": "The crystal's structure or ground state is in some doubt; see the notes after the results.", "values": {"sites": {"Sb": {"isomer_shift_mm_per_s": 9.78, "quadrupole_coupling_mm_per_s": 4.64, "Vzz_1e21_V_per_m2": -10.6, "asymmetry": 0.75, "Vzz_axis": "towards a neighbouring F"}}}, "structure": {"cell": {"a": 5.563, "b": 7.283, "c": 9.018, "alpha": 86.27, "beta": 72.08, "gamma": 79.37}, "sites": [["Ta", "2i", 0.1703, 0.3708, 0.2168], ["Sb", "2i", 0.4792, 0.2258, 0.6756], ["F", "2i", 0.0158, 0.7821, 0.8334], ["F", "2i", 0.0785, 0.3318, 0.4304], ["F", "2i", 0.2181, 0.5311, 0.0445], ["F", "2i", 0.1726, 0.4281, 0.7135], ["F", "2i", 0.2182, 0.9443, 0.3483], ["F", "2i", 0.283, 0.0619, 0.6421], ["F", "2i", 0.3485, 0.5751, 0.2842], ["F", "2i", 0.3743, 0.1916, 0.8914], ["F", "2i", 0.4326, 0.6917, 0.5305], ["F", "2i", 0.4838, 0.2207, 0.166]], "relaxed_in": "r²SCAN+rVV10", "starting_structure": "a guess, made by putting other elements into another crystal's structure, and relaxing or resizing it with learned potentials"}, "ground_state": {"method": "r²SCAN+rVV10", "program": "dft", "energy_above_hull_meV_per_atom": 2, "magnetic_order": "none"}, "notes_on_the_results": {"notes": ["By Löwdin's projections, Sb's valence shell holds 0.87 s and 1.44 p electrons, of which the p orbital along the axis of Vzz holds 0.48 electrons, and the two across it 0.48 each on average. These counts move charge from anions to cations, so they compare only between sites with like neighbours, and to about 0.03 electron. In our tests an imbalance of under 0.2 electron followed the gradient poorly. In a few test crystals an s electron was worth about −19 mm/s of shift, and a p electron +1.", "The remaining notes are on the crystal's structure and ground state.", "The crystal's relaxation moved far from the starting structure."]}, "run_times": {"this_property": ["r²SCAN+rVV10 single point with electric field gradients (24 atoms, 120 k-points): 21 s on 16 vCPUs (AMD EPYC).", "r²SCAN+rVV10 single point (24 atoms, 120 k-points): 26 s on 16 vCPUs (AMD EPYC).", "Together these used 13 vCPU-minutes."]}}